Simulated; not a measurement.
{"formula": "Ca5Pd2Pt", "space_group": "I4/mcm", "property": "orbital make-up of the electronic states", "method": {"name": "r²SCAN, with Löwdin's projections of the states", "program": "our DFT code", "known_error": "In our tests on 61 crystals, our DFT code and VASP agreed within 0.05 eV on a centre and 1 point on a share nine times in ten, but another choice of orbitals often changes a share by 10 to 60% of itself, and typically moves a centre by 0.1 eV, or by 0.3 for an early metal's d and 0.7 for a metal's p."}, "notes": ["Our DFT code projects the states on free atoms' orbitals, made orthogonal by Löwdin's method, and our own script averages over energy, so counts and shares are approximate.", "A shell's centre is the mean energy of the middle 80% of its filled states, over all its element's atoms, and its marks are the means around their 10% and 90% points. Its count includes its share of the bonds, so a formally empty shell has one too.", "Energies are from the Fermi level, and states are counted down to −12 eV. A shell may have gaps between its marks, so its centre is a mean and needn't be a level. Weight in a distant band can pull a mark far out, and the centre too.", "Densities of states are of both spins, and are converged to about 5%, except beside narrow peaks and in dips. Those at the Fermi level are averaged over about 0.1 eV, so beside a steep edge they take in its tail.", "The empty d shell of Ca is projected on for the shares, and not for the counts.", "The d shell of Ca is wide enough to take in part of the neighbours' states, so its weight at the Fermi level can be too high.", "These states are calculated without spin–orbit coupling, which would split Pt 5d."], "caution": "Some of these results are doubtful; see the notes after them.", "values": {"filled_shells": {"Pd 4d": {"electrons_per_atom": 9.7, "centre_eV": -3.05, "lower_mark_eV": -3.8, "upper_mark_eV": -2.3}, "Pt 5d": {"electrons_per_atom": 9.5, "centre_eV": -2.75, "lower_mark_eV": -3.1, "upper_mark_eV": -2.5}}, "states_at_the_fermi_level_per_eV_per_atom": 0.54, "mean_states_per_eV_per_atom_in_ranges_from_the_fermi_level": {"−1.5 to 0 eV": 0.38, "−0.3 to 0 eV": 0.47, "0 to 0.3 eV": 0.57, "0 to 1.5 eV": 0.73}, "shares_at_the_fermi_level_percent": {"Ca 3d": 49, "Pd 4d": 5, "Pt 5d": 2, "the rest": 44}, "states_at_the_fermi_level_per_eV_per_atom_of_its_element": {"Ca 3d": 0.42, "Pd 4d": 0.1, "Pt 5d": 0.11}}, "structure": {"cell": {"a": 7.551, "c": 14.318}, "sites": [["Ca", "4c", 0, 0, 0], ["Ca", "16l", 0.1734, 0.6734, 0.1445], ["Pd", "8h", 0.3747, 0.8747, 0], ["Pt", "4a", 0, 0, 0.25]], "relaxed_in": "r²SCAN", "starting_structure": "a calculated one from the Alexandria database"}, "ground_state": {"method": "r²SCAN", "program": "our DFT code", "energy_above_hull_meV_per_atom": 21, "magnetic_order": "none"}, "notes_on_the_results": {"notes": ["Within 1.5 eV of the Fermi level the density of states, per eV and atom and averaged over about 0.1 eV, is highest (1.30) at +1.45 eV. Within 1.5 eV of the Fermi level it is lowest (0.22) at −0.75 eV.", "The rest of the states lies in shells that aren't named, such as most elements' outer s, or in no orbital, as between the atoms. At the Fermi level it is so large that the named shells are a poor description. Most metals' empty p shells aren't projected on, so their neighbours' counts and shares take in part of that weight."]}, "run_times": {"this_property": ["Our DFT code, r²SCAN single point with density of states, 2 runs (16 atoms, 6×6×6 k-mesh, 10×10×10 k-mesh for the density of states): 20 to 23 s each on 16 vCPUs (AMD EPYC).", "Of these, the runs added for the analysis of the shells (methods run: r²SCAN) used 6.1 vCPU-minutes.", "Of these, the runs added for the analysis of the Fermi level (methods run: r²SCAN) used 5.3 vCPU-minutes.", "A calculation may also rest on runs that weren't added for it."]}}